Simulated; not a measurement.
{"material": "amorphous SiO₂/largely crystalline HfO₂ with an oxide layer of 50% Ba and 50% In, at 3.6×10¹⁴ cations/cm²", "family": "thinner and thicker dipole layers between amorphous silica and largely crystalline hafnia", "design": {"dopant": "Ba", "codopant": "In", "share": 50, "cations": 4}, "added_cations_1e14_per_cm2": {"Ba": 1.81, "In": 1.81}, "method": "Learned potentials made this structure. NEP89 quenched the two films, and PET-MAD relaxed them, and then, with every mass set to 25 u, melted the middle of the stack at 5000 K, held it at 3200 K for 4.5 ps, cooled it to 1400 K in 9 ps and then to 100 K, and relaxed it. r²SCAN at 500 eV (PAW, Γ point, dipole correction) then relaxed it for up to 12 steps, towards 0.12 eV/Å. Atoms tagged 0 stayed where the potentials put them, and those tagged 2 moved as one body. The undoped stacks' and crystalline oxides' values were calculated beforehand in the DFT code, with the same PAW files. A threshold shift is the vacuum step of a blank, which is the same stack with a layer of HfO₂, less this stack's. The blank's layer has as many cations as this one. What HSE06 adds to the blank is taken from a blank with eight. No cell was tested for whether bonds still join the silica to the hafnia.", "check_against_measurements": "At this dose the method failed its check. With La, Al and Y, mean shifts from the blank were 0.165 V off, where predicting no shift gives 0.166, though the three came out in the measured order. From the stack with no layer, which wasn't the check's zero, they were 0.05 V off. The measured values were interpolated or scaled from other doses, and the other elements and quantities are unchecked at this one. No measured shift was compared for Ba. No measured shift was compared for In.", "limits": "There is no silicon channel, gate metal or fixed charge, and the layer was put at the interface by hand. The potentials have no explicit long-range electrostatics. PET-MAD's energies favour large dipoles more than r²SCAN's do, so it probably exaggerates differences between layers. The slab's free faces can set its gap. The melt's height is fixed by an assumed volume for each oxide, which the added thickness mostly repeats.", "note": "This is one small glass. Its step scatters from glass to glass by 0.6 to 1.2 V, depending on the layer, so only the mean of many is a prediction. A state's shares are as the DFT code divides it among the atoms, and another division would give other shares.", "zero_of_the_shifts": "The blank only adds HfO₂ to HfO₂, which should shift nothing, yet its vacuum step lies 0.21 ± 0.05 V from that of the stack with no layer, for an unknown cause. So the zero of these shifts is unsure by about that much, and those from the blank were mostly more negative than the measured ones.", "threshold_shift_of_all_cells_V": {"mean": -0.468, "standard_error": 0.082, "cells": 128, "mean_from_the_stack_with_no_layer": -0.255}, "r2SCAN": {"vacuum_step_hafnia_less_silica_eV": -0.291, "slab_gap_eV": 2.716, "highest_filled_state_shares": {"O": 0.95, "Si": 0.0, "Hf": 0.05, "In": 0.0, "Ba": 0.0}, "lowest_empty_state_shares": {"O": 0.48, "Si": 0.03, "Hf": 0.03, "In": 0.46, "Ba": 0.0}, "threshold_shift_V": -1.12, "largest_force_left_eV_per_angstrom": 0.09, "dopants": {"Ba": {"effective_coordination_number": 6.52, "oxygen_bond_angstrom": 2.814, "share_of_its_oxygens_on_Si": 0.69, "share_of_its_oxygens_on_Hf": 0.46}, "In": {"effective_coordination_number": 4.12, "oxygen_bond_angstrom": 2.092, "share_of_its_oxygens_on_Si": 0.38, "share_of_its_oxygens_on_Hf": 0.88}}, "Si_O_Si_bridges": 45, "oxygens_on_one_Si": 7, "O_O_bonds": 0}, "structure_from_the_learned_potentials": {"cell_angstrom": [10.5, 10.5, 28.0], "elements": "O Si O Si O O Si Si O Si O Si O O O O Si O O O O Si Si O O O Si O O O O O Si O O O O Si O O O O Si O O Si Si Si O O O Si O O Si O O O O O O Si Si O O O O O Si Si Si Si O Hf O O Hf O O O Hf Hf O O O Hf O Hf O Hf O O Hf O O O O Hf O O O O O Hf Hf O O Hf Hf O O Hf Hf O Hf O O Hf O O O O O O O O Hf O Hf O Hf O O O O O O Hf O O O Hf Hf Hf In O Ba O In O O Ba O", "tags": "001110000111110001010111100110010101011101101011111100110110000000000011112222222112121111212222121111112121222222222121111222211122121211112111111111111", "positions_angstrom": [[10.264, 2.8, 5.424], [2.263, 7.018, 6.969], [5.752, 5.226, 12.134], [6.96, 0.312, 12.276], [7.309, 8.162, 15.009], [3.798, 2.827, 8.214], [10.419, 5.594, 7.464], [8.931, 3.667, 5.933], [3.517, 6.931, 5.966], [7.948, 8.084, 13.526], [4.221, 1.006, 10.029], [3.612, 2.49, 9.771], [8.185, 4.274, 11.717], [1.446, 7.233, 14.331], [2.628, 7.058, 8.549], [5.298, 7.05, 7.79], [6.586, 6.3, 8.382], [0.794, 0.331, 11.047], [7.691, 7.498, 8.447], [8.806, 6.434, 10.603], [1.378, 5.684, 6.786], [1.252, 1.841, 11.537], [0.178, 8.001, 14.928], [8.945, 2.482, 9.821], [2.059, 2.493, 10.281], [4.754, 1.205, 6.272], [3.985, 2.627, 6.609], [6.384, 10.299, 10.832], [7.526, 0.41, 15.538], [5.816, 10.239, 8.243], [1.142, 0.468, 6.055], [4.31, 8.815, 9.959], [9.658, 3.0, 8.495], [5.788, 0.818, 13.235], [2.437, 2.69, 6.061], [3.198, 4.598, 12.704], [10.167, 6.987, 8.241], [7.281, 5.714, 11.391], [4.338, 3.724, 10.515], [7.841, 9.546, 12.823], [7.506, 3.908, 5.147], [1.784, 8.409, 10.566], [5.177, 10.203, 9.774], [3.308, 9.922, 7.365], [10.402, 2.759, 11.895], [5.055, 7.336, 6.202], [0.709, 9.537, 10.007], [9.063, 7.456, 9.367], [6.475, 5.765, 9.907], [8.028, 1.564, 12.082], [9.719, 8.846, 9.979], [4.292, 4.998, 11.512], [1.452, 8.335, 6.461], [1.031, 9.946, 8.461], [3.141, 7.674, 9.969], [2.213, 2.053, 12.848], [5.306, 8.948, 5.979], [3.576, 6.385, 10.896], [7.413, 6.881, 12.595], [5.923, 6.235, 5.337], [10.247, 4.506, 8.647], [1.723, 9.815, 7.039], [6.281, 4.722, 5.908], [6.855, 5.044, 7.398], [4.933, 3.802, 5.98], [8.547, 2.899, 7.316], [9.44, 5.187, 6.243], [0.447, 2.175, 7.91], [0.943, 2.064, 6.34], [4.836, 10.209, 6.937], [2.759, 3.328, 13.804], [8.807, 2.797, 11.405], [0.674, 5.179, 19.065], [0.723, 9.149, 17.495], [0.627, 6.36, 22.79], [0.622, 8.801, 22.851], [9.376, 2.414, 22.428], [2.373, 6.409, 20.831], [4.122, 6.358, 22.788], [2.374, 1.161, 20.847], [2.373, 7.655, 22.42], [4.101, 3.806, 17.6], [7.514, 3.374, 15.276], [9.373, 9.134, 21.038], [5.669, 10.374, 17.233], [5.876, 2.413, 22.429], [5.66, 2.559, 17.027], [5.931, 1.29, 18.707], [2.473, 5.169, 17.167], [2.368, 6.541, 18.708], [5.87, 6.413, 20.83], [4.096, 3.079, 14.703], [0.626, 4.996, 21.313], [2.374, 3.879, 21.032], [7.625, 8.802, 22.853], [0.624, 3.558, 22.848], [7.574, 0.07, 19.218], [9.374, 7.657, 22.421], [9.984, 2.176, 16.763], [4.128, 7.714, 19.122], [5.504, 7.89, 16.993], [5.785, 5.15, 17.156], [0.553, 7.702, 18.896], [9.375, 6.442, 18.577], [4.124, 10.248, 21.329], [0.622, 10.473, 19.169], [9.377, 6.409, 20.834], [0.721, 3.803, 17.39], [7.625, 10.249, 21.331], [5.876, 3.884, 21.034], [7.625, 1.116, 22.806], [2.374, 2.411, 22.429], [0.624, 10.248, 21.33], [9.378, 3.879, 21.03], [7.627, 4.996, 21.31], [0.627, 1.114, 22.806], [4.122, 8.8, 22.849], [9.353, 1.188, 18.696], [4.125, 1.114, 22.805], [7.744, 2.484, 18.501], [4.128, 0.006, 19.25], [9.367, 4.898, 17.198], [0.568, 2.519, 18.956], [5.875, 9.138, 21.042], [7.628, 3.558, 22.844], [5.875, 1.165, 20.847], [5.873, 7.656, 22.42], [9.546, 7.749, 13.759], [7.252, 9.152, 16.737], [2.392, 10.401, 17.329], [4.124, 4.995, 21.312], [2.373, 9.134, 21.038], [7.604, 5.328, 19.144], [9.375, 1.16, 20.848], [2.485, 7.906, 17.131], [7.622, 6.361, 22.784], [9.302, 10.063, 17.343], [2.347, 1.352, 18.765], [7.772, 7.688, 18.183], [10.204, 7.564, 16.446], [4.123, 3.557, 22.845], [7.494, 3.942, 17.104], [4.044, 9.152, 17.736], [5.91, 6.592, 18.632], [6.013, 2.002, 14.89], [4.135, 5.204, 19.149], [0.41, 5.623, 12.529], [2.434, 2.664, 17.204], [9.512, 0.693, 15.456], [4.158, 2.484, 19.079], [0.418, 9.634, 15.221], [3.65, 6.33, 15.018], [1.555, 4.03, 14.597]]}, "structure_after_r2SCAN": {"cell_angstrom": [10.5, 10.5, 28.0], "elements": "O Si O Si O O Si Si O Si O Si O O O O Si O O O O Si Si O O O Si O O O O O Si O O O O Si O O O O Si O O Si Si Si O O O Si O O Si O O O O O O Si Si O O O O O Si Si Si Si O Hf O O Hf O O O Hf Hf O O O Hf O Hf O Hf O O Hf O O O O Hf O O O O O Hf Hf O O Hf Hf O O Hf Hf O Hf O O Hf O O O O O O O O Hf O Hf O Hf O O O O O O Hf O O O Hf Hf Hf In O Ba O In O O Ba O", "tags": "001110000111110001010111100110010101011101101011111100110110000000000011112222222112121111212222121111112121222222222121111222211122121211112111111111111", "positions_angstrom": [[10.264, 2.8, 5.424], [2.263, 7.018, 6.969], [5.722, 5.186, 12.107], [7.025, 0.196, 12.129], [7.809, 8.168, 14.767], [3.798, 2.827, 8.214], [10.419, 5.594, 7.464], [8.931, 3.667, 5.933], [3.517, 6.931, 5.966], [8.199, 8.036, 13.24], [4.199, 0.956, 10.023], [3.61, 2.442, 9.754], [8.173, 4.232, 11.632], [1.724, 7.149, 13.714], [2.628, 7.058, 8.549], [5.298, 7.05, 7.79], [6.586, 6.3, 8.382], [0.799, 0.286, 11.028], [7.691, 7.498, 8.447], [8.803, 6.379, 10.541], [1.378, 5.684, 6.786], [1.264, 1.785, 11.5], [0.472, 7.929, 14.324], [8.965, 2.445, 9.806], [2.05, 2.475, 10.247], [4.754, 1.205, 6.272], [3.985, 2.627, 6.609], [6.452, 10.224, 10.689], [7.795, 0.445, 15.051], [5.816, 10.239, 8.243], [1.142, 0.468, 6.055], [4.315, 8.781, 9.96], [9.658, 3.0, 8.495], [5.784, 0.596, 13.051], [2.437, 2.69, 6.061], [3.137, 4.526, 12.573], [10.167, 6.987, 8.241], [7.281, 5.668, 11.345], [4.381, 3.651, 10.484], [8.03, 9.488, 12.526], [7.506, 3.908, 5.147], [1.781, 8.377, 10.546], [5.168, 10.168, 9.749], [3.308, 9.922, 7.365], [10.397, 2.667, 11.887], [5.055, 7.336, 6.202], [0.706, 9.501, 9.995], [9.058, 7.448, 9.357], [6.446, 5.74, 9.887], [7.992, 1.535, 12.026], [9.715, 8.828, 9.964], [4.283, 4.938, 11.448], [1.452, 8.335, 6.461], [1.031, 9.946, 8.461], [3.141, 7.655, 9.967], [2.258, 1.966, 12.78], [5.306, 8.948, 5.979], [3.576, 6.338, 10.85], [7.368, 6.873, 12.484], [5.923, 6.235, 5.337], [10.247, 4.506, 8.647], [1.723, 9.815, 7.039], [6.281, 4.722, 5.908], [6.855, 5.044, 7.398], [4.933, 3.802, 5.98], [8.547, 2.899, 7.316], [9.44, 5.187, 6.243], [0.447, 2.175, 7.91], [0.943, 2.064, 6.34], [4.836, 10.209, 6.937], [2.776, 3.284, 13.696], [8.803, 2.758, 11.388], [0.922, 5.122, 18.341], [0.995, 9.098, 16.869], [0.853, 6.255, 22.1], [0.847, 8.696, 22.161], [9.602, 2.309, 21.738], [2.598, 6.304, 20.141], [4.348, 6.254, 22.098], [2.599, 1.056, 20.157], [2.598, 7.55, 21.73], [4.299, 3.777, 16.877], [7.703, 3.421, 14.639], [9.599, 9.029, 20.348], [5.809, 10.458, 16.538], [6.101, 2.308, 21.739], [5.953, 2.605, 16.467], [6.127, 1.29, 18.069], [2.768, 5.189, 16.439], [2.614, 6.473, 18.024], [6.096, 6.308, 20.14], [4.176, 3.148, 14.508], [0.852, 4.891, 20.623], [2.599, 3.774, 20.341], [7.85, 8.697, 22.163], [0.85, 3.453, 22.157], [7.739, -0.07, 18.426], [9.599, 7.552, 21.731], [10.19, 2.128, 16.077], [4.349, 7.662, 18.468], [5.791, 7.939, 16.425], [6.007, 5.183, 16.459], [0.816, 7.657, 18.262], [9.645, 6.394, 17.911], [4.349, 10.143, 20.639], [0.866, 10.41, 18.513], [9.602, 6.304, 20.144], [0.932, 3.778, 16.578], [7.851, 10.144, 20.641], [6.101, 3.779, 20.344], [7.851, 1.011, 22.116], [2.6, 2.306, 21.739], [0.849, 10.143, 20.64], [9.603, 3.774, 20.339], [7.853, 4.891, 20.62], [0.853, 1.009, 22.116], [4.348, 8.695, 22.159], [9.628, 1.194, 18.01], [4.351, 1.009, 22.114], [7.993, 2.433, 17.881], [4.353, -0.045, 18.601], [9.584, 4.883, 16.496], [0.758, 2.46, 18.264], [6.101, 9.033, 20.351], [7.853, 3.454, 22.154], [6.1, 1.06, 20.157], [6.099, 7.551, 21.73], [9.793, 7.646, 13.185], [7.526, 9.281, 16.403], [2.62, 10.391, 16.662], [4.349, 4.89, 20.622], [2.598, 9.029, 20.348], [7.83, 5.233, 18.44], [9.6, 1.055, 20.158], [2.747, 7.888, 16.467], [7.848, 6.256, 22.094], [9.61, 10.019, 16.703], [2.546, 1.33, 18.105], [8.028, 7.645, 17.673], [10.513, 7.484, 15.832], [4.349, 3.452, 22.155], [7.727, 3.953, 16.504], [4.273, 9.139, 17.107], [6.15, 6.554, 17.982], [6.27, 1.945, 14.487], [4.361, 5.138, 18.468], [0.523, 5.507, 12.171], [2.627, 2.642, 16.586], [9.78, 0.603, 14.789], [4.359, 2.431, 18.385], [0.688, 9.564, 14.543], [4.135, 6.523, 14.489], [1.464, 3.849, 14.447]]}, "run_times": ["melt and quench of 2 cells with the learned potential PET-MAD, 64 runs (153 atoms): 2,117 to 4,718 s each on 4 vCPUs (AMD EPYC, Intel Xeon).", "r²SCAN relaxation, 128 runs (153 atoms): 93 to 873 s each on 16 vCPUs (AMD EPYC, Intel Xeon).", "HSE06 single point, 4 runs (153 atoms): 339 to 853 s each on 16 vCPUs (AMD EPYC, Intel Xeon)."]}